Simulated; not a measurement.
{"formula": "C4H5ClN2O4", "space_group": "P2_1/c", "property": "Bader charges", "method": {"name": "r²SCAN+rVV10, with Bader's analysis of the density", "program": "our DFT code", "known_error": "In our tests on over 100 crystals, our DFT code's and VASP's mean charges of an element differed by 0.01 e in the median, and by about 0.3 e at most, in perchlorates, where our DFT code's match a calculation with all the electrons."}, "notes": ["Sites are numbered by element in the order of the structure's list, and are given only where an element's atoms differ by 0.05 e or more.", "A Bader charge is not an oxidation state: in a salt it's usually smaller, and in an alloy it also counts how the atoms share the space.", "Our own script averages the atoms' charges, and gives any maximum of the density on a bond between two like atoms of a non-metal or metalloid to those atoms.", "The remaining notes are on the crystal's structure and ground state.", "In a crystal of molecules, the gap in r²SCAN+rVV10 was typically 35 to 45% narrower than by G₀W₀ in our tests."], "values": {"mean_charges_e": {"C": 0.29, "H": 0.24, "O": -1.06, "N": -0.73, "Cl": 3.31}, "charges_of_unlike_sites_e": {"C1": 0.01, "C2": 0.58, "C3": 0.05, "C4": 0.51, "H1": 0.14, "H2": 0.54, "H3": 0.16, "H4": 0.16, "H5": 0.2, "N1": -0.81, "N2": -0.64}, "mean_basin_volumes_Å3": {"C": 10.1, "H": 4.4, "O": 15.8, "N": 12.5, "Cl": 5.4}}, "structure": {"cell": {"a": 5.11, "b": 8.505, "c": 15.074, "beta": 106.65}, "sites": [["C", "4e", 0.0149, 0.1026, 0.1261], ["C", "4e", 0.1351, 0.1862, 0.068], ["C", "4e", 0.1562, 0.6819, 0.3334], ["C", "4e", 0.194, 0.6584, 0.8522], ["H", "4e", 0.0555, -0.0219, 0.1373], ["H", "4e", 0.0917, 0.0274, 0.4212], ["H", "4e", 0.2582, 0.6254, 0.2882], ["H", "4e", 0.2688, 0.1299, 0.0333], ["H", "4e", 0.3227, 0.5827, 0.8249], ["O", "4e", 0.1703, 0.2241, 0.3596], ["O", "4e", 0.3955, 0.6259, 0.1392], ["O", "4e", 0.4305, 0.6376, 0.56], ["O", "4e", 0.4316, 0.1429, 0.7762], ["N", "4e", 0.0677, 0.5912, 0.9078], ["N", "4e", 0.0947, 0.162, 0.5507], ["Cl", "4e", 0.446, 0.2326, 0.8592]], "relaxed_in": "r²SCAN+rVV10", "starting_structure": "a measured one from the Crystallography Open Database"}, "ground_state": {"method": "r²SCAN+rVV10", "program": "our DFT code", "energy_above_hull_meV_per_atom": 763, "magnetic_order": "none"}, "notes_on_the_results": {"notes": ["The remaining notes are on the crystal's structure and ground state.", "Its volume ends 8% smaller than in the measured structure from which it began. The calculation leaves out thermal and zero-point expansion."]}, "run_times": {"this_property": ["Our DFT code, r²SCAN+rVV10 single point with Bader charges (64 atoms, 60 k-points): 40 s on 16 vCPUs (Intel Xeon)."]}}